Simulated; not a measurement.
{"formula": "LuFe2", "space_group": "P6_3/mmc", "property": "plasma frequency and Fermi velocity", "method": {"name": "r²SCAN", "program": "The DFT code and BoltzTraP2 26.3.1", "known_error": "In our tests on 28 metals, its plasma frequencies missed the measured ones by 13% in the median and were mostly too high, most of all in the magnets Fe and FeSn, at 1.7 and 2.6 times the measured."}, "notes": ["BoltzTraP2 interpolated the bands from 222 irreducible k-points. The sums over the Fermi surface are at 300 K, without spin–orbit coupling. The plasma frequency is Drude's, unscreened. All electrons are taken to have one mean free path λ, which isn't calculated. Correlations that make electrons heavier are left out.", "These are the figures of the magnetic order that is given, and can change much with that order.", "The remaining notes are on the crystal's structure and ground state.", "r²SCAN puts the magnetic metals Cr, Fe and Co too low in energy beside many of their compounds, so one that has been made can seem unstable, most of all where that element is among its competing phases.", "r²SCAN can give a metal moments that are too large, or that the real one lacks, and can choose the wrong order."], "caution": "The crystal's structure or ground state is in some doubt; see the notes after the results.", "structure": {"cell": {"a": 5.119, "c": 8.338}, "sites": [["Lu", "4f", "1/3", "2/3", 0.0631], ["Fe", "2a", 0, 0, 0], ["Fe", "6h", 0.8359, 0.6718, 0.25]], "relaxed_in": "r²SCAN", "starting_structure": "a calculated one from the Materials Project"}, "values": {"plasma_frequency_eV": 2.82, "rms_fermi_velocity_1e5_m_per_s": 2.21, "resistivity_times_mean_free_path_1e-16_ohm_m2": 17.9, "lowest_plasma_frequency_eV": 2.62, "highest_plasma_frequency_eV": 2.91, "resistivity_times_mean_free_path_along_best_axis_1e-16_ohm_m2": 16.4, "resistivity_times_mean_free_path_along_worst_axis_1e-16_ohm_m2": 21.8, "spin_polarisation_of_current_percent": 48}, "ground_state": {"method": "r²SCAN", "program": "dft", "energy_above_hull_meV_per_atom": 20, "magnetic_order": "ferromagnetic"}, "notes_on_the_results": {"notes": ["The plasma frequency is 2.91 eV in the ab plane and 2.62 along c, with a root mean square of 2.82.", "The resistivity times λ is 16.4 × 10⁻¹⁶ Ω m² in the ab plane and 21.8 along c, with a harmonic mean of 17.9.", "The mean plasma frequency is 2.43 eV for the majority spin and 1.43 eV for the minority spin, which add in squares. In these sums the two spins have 0.18 and 0.81 states per eV and atom, with root-mean-square velocities of 4.51 and 1.24 × 10⁵ m/s. With one relaxation time, the current's spin polarisation is 48%, in favour of the majority spin.", "The remaining notes are on the crystal's structure and ground state.", "Another structure of this formula, one from the Materials Project in space group Fd-3m, lies 15 meV per atom below the crystal."]}, "run_times": {"this_property": ["r²SCAN single point with band energies, 7 runs (12 atoms, 600 k-points, spin-polarised): from 21 s (bands at 48 k-points) to 41 s (bands at 160 k-points) on 16 vCPUs (AMD EPYC), summing to 4.1 min.", "BoltzTraP2, band interpolation and Boltzmann transport, 3 runs (12 atoms, 20 bands): from 10 s (48 irreducible k-points) to 10 s (222 irreducible k-points) on 4 vCPUs (Intel Xeon), summing to 30 s.", "Together these used 67 vCPU-minutes."]}}